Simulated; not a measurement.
{"formula": "K4AgNp3O12", "space_group": "Im-3m", "property": "Mössbauer parameters", "of": {"nucleus": "237Np"}, "method": {"name": "r²SCAN", "program": "dft", "known_error": "In our tests its isomer shifts missed 6 measured ones by 6 mm/s on average, of a range of 92."}, "notes": ["The parameters are for atoms at rest. They are calculated with harder PAW data than usual. Velocities are for the γ ray of 59.54 keV. They are calculated without the U, on the structure and in the magnetic order that r²SCAN+U gave. The coupling is eQVzz, for the ground level's tabulated quadrupole moment Q of +3886 mb (Stone, IAEA, INDC(NDS)-0833, 2021).", "The isomer shift is against NpAl₂, from the density at the nucleus by a straight line that is fitted to the measured shifts of 6 sites. So few sites, of which only one is in a metal, make the known error itself unsure. The one of Np(VI) was missed by 16 mm/s when it was left out of the fit. We haven't compared this nucleus's calculated couplings with measured ones.", "Spin–orbit coupling is left out, which can move the gradients at and beside Np. In our tests it moved some heavy elements' by next to nothing, and Bi's in Bi₂Se₃ by over half.", "The gradients are those of the magnetic state, whose order, uneven filling of the orbitals or slight distortion can give a site a gradient or an asymmetry that the structure's symmetry forbids.", "The line was fitted to shifts from −57 to +35 mm/s, so one outside that range may be further off.", "The remaining notes are on the crystal's structure and ground state.", "The ground state's moments on neptunium are the spins alone, without the orbital moments that spin–orbit coupling brings. The real moments on neptunium, and their order, may be quite different, or they may vanish.", "r²SCAN+U can choose the wrong magnetic order, or give one to a crystal that really has none."], "caution": "The crystal's structure or ground state is in some doubt; see the notes after the results.", "values": {"sites": {"Np": {"isomer_shift_mm_per_s": -61, "quadrupole_coupling_mm_per_s": null}}}, "structure": {"cell": {"a": 8.516}, "sites": [["K", "8c", 0.25, 0.25, 0.25], ["Ag", "2a", 0, 0, 0], ["Np", "6b", 0, 0.5, 0.5], ["O", "12d", 0.25, 0, 0.5], ["O", "12e", 0.275, 0, 0]], "relaxed_in": "r²SCAN+U (U = 1 eV on Np)", "starting_structure": "a calculated one from the Alexandria database"}, "ground_state": {"method": "r²SCAN+U", "program": "dft", "energy_above_hull_meV_per_atom": 15, "magnetic_order": "antiferromagnetic"}, "notes_on_the_results": {"notes": ["At Np the calculation gives a quadrupole coupling eQVzz of +133.90 mm/s, from Vzz = +68.4 along ⟨100⟩ (towards a neighbouring O) and η = 0, with Vzz in 10²¹ V/m².", "No quadrupole coupling is given as a value, since the f shell may be partly filled, and this calculation can't be relied on for which of its orbitals are filled.", "No hyperfine field is given, since at Np it usually comes mostly from the 5f electrons' orbital moment, which needs spin–orbit coupling.", "The remaining notes are on the crystal's structure and ground state.", "The electrons with a U may settle in several states, and this is the lowest that a search found in this cell.", "The ground state's Fermi level lies about 0.2 eV below a gap of about 1.5 eV, with 2 holes between them for every 40 atoms. A functional without exact exchange, or a high symmetry, can spread out a carrier that the real crystal traps.", "The crystal comes out as a metal with its U, which suits insulators: a U favours moments, and an order of charges or orbitals that would open a gap can be missed."]}, "run_times": {"this_property": ["r²SCAN single point (40 atoms, 3×3×3 k-mesh, spin-polarised): 3.3 min on 4 vCPUs (Intel Xeon).", "r²SCAN single point (40 atoms, 128 k-points, spin-polarised): 2.6 min on 16 vCPUs (Intel Xeon).", "r²SCAN single point with electric field gradients, 2 runs (40 atoms, spin-polarised, 800 eV cutoff): 85 s (5×5×5 k-mesh) and 1.9 min (256 k-points) on 16 vCPUs.", "Together these used 1.8 vCPU-hours."]}}